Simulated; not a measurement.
{"formula": "Sr3CaPa2P6", "space_group": "C2/m", "property": "effective masses", "method": {"name": "r²SCAN+rVV10 without spin–orbit coupling or phonons, as the bare bands' conductivity masses, averaged over each edge's carriers at 300 K", "program": "The DFT code and BoltzTraP2 26.3.1", "known_error": "We have no test on f bands, whose masses depend strongly on the functional."}, "notes": ["A carrier's mass is the harmonic mean over directions.", "The distance to the next band is the least at one k-point, among the states within 0.1 eV of the edge.", "In reality an actinide's 5f bands are much changed by spin–orbit coupling and by correlation, which are left out, so the figures for any edge that is made of them are only a rough guide.", "Coordinates of k are in the reciprocal axes of the conventional cell.", "The remaining notes are on the crystal's structure and ground state.", "Few compounds of Pa have been made, so a missing competing phase is likelier than usual.", "The gap in r²SCAN+rVV10 is typically 20 to 30% too narrow, by our tests."], "structure": {"cell": {"a": 7.214, "b": 12.493, "c": 7.317, "beta": 109.17}, "sites": [["Sr", "2a", 0, 0, 0], ["Sr", "4g", 0, 0.3378, 0], ["Ca", "2d", 0, 0.5, 0.5], ["Pa", "4h", 0, 0.1675, 0.5], ["P", "4i", 0.2204, 0, 0.7171], ["P", "8j", 0.249, 0.3238, 0.7175]], "relaxed_in": "r²SCAN+rVV10", "starting_structure": "a calculated one from the Alexandria database"}, "values": {"electron_mass_mₑ": 0.7, "electron_masses_by_direction_mₑ": {"at 2° from [101]": 0.5, "along b": 0.66, "at 2° from [10−1]": 1.4}, "electron_density_of_states_mass_mₑ": 0.88, "effective_density_of_conduction_states_at_300_K_per_cm3": 2.1e+19, "conduction_bottom_at": "zone-boundary point k = (0, 1, 0)", "distance_to_the_next_conduction_band_eV": 0.22, "hole_mass_mₑ": 2.1, "hole_masses_by_direction_mₑ": {"at 12° from a": 1.6, "along b": 2.2, "at 12° from the normal to the ab plane": 2.7}, "hole_density_of_states_mass_mₑ": 4.0, "effective_density_of_valence_states_at_300_K_per_cm3": 2e+20, "valence_top_at": "Γ", "distance_to_the_next_valence_band_eV": 0.0}, "ground_state": {"method": "r²SCAN+rVV10", "program": "dft", "energy_above_hull_meV_per_atom": 0, "magnetic_order": "none"}, "run_times": {"this_property": ["r²SCAN+rVV10 single point with band energies, 6 runs (12 atoms, 32 k-points): from 7 s (bands at 60 k-points) to 37 s (bands at 258 k-points) on 16 vCPUs, summing to 1.9 min.", "BoltzTraP2, band interpolation and Boltzmann transport (12 atoms, 10 bands, 678 irreducible k-points): 36 s on 4 vCPUs (AMD EPYC).", "Together these used 32 vCPU-minutes."]}}